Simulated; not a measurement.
{"formula": "La4Ga2C", "space_group": "I4/mmm", "property": "optical response and colour of a metal", "method": {"name": "r²SCAN", "program": "dft", "known_error": "In our tests on 21 metals, its reflectance near 633 nm missed the measured one by 4 percentage points in the median, but by 19 to 28 in copper, TiN and AuAl₂, and in an earlier test by 38 in VN."}, "notes": ["The spectrum is that of independent particles, without local fields or spin–orbit coupling. The free electrons' damping isn't calculated, but taken as 0.1 eV. The transitions between bands are smeared by 0.1 eV, and their lifetimes, which would smooth peaks and dips, are left out.", "A reflectance is a flat surface's at normal incidence, and the colour is that of its mirror reflection in daylight. They and ε are means over polarisations. The film is free-standing and has that mean ε, and the sunlight is AM1.5G. The sphere is far smaller than the wavelength, and a value for a range is a mean over photon energy.", "r²SCAN misplaces the f levels of La, so the transitions from or to them are unreliable."], "caution": "Some of these results are doubtful; see the notes after them.", "structure": {"cell": {"a": 5.289, "c": 14.682}, "sites": [["La", "4c", 0, 0.5, 0], ["La", "4e", 0, 0, 0.1745], ["Ga", "4e", 0, 0, 0.3802], ["C", "2a", 0, 0, 0]], "relaxed_in": "r²SCAN", "starting_structure": "a calculated one from the Alexandria database"}, "values": {"unscreened_plasma_energy_of_free_electrons_eV": null, "polarisation_of_plasmon_and_onset": "none, as they are those of the mean ε", "lowest_plasmon_eV": null, "interband_onset_eV": null, "reflectance_percent": {"450 nm": 52, "550 nm": 56, "633 nm": 55, "650 nm": 55}, "permittivity_at_633_nm": {"ε1": 1.1, "ε2": 23}, "interband_ε2": {"0.5 eV": 22, "0.75 eV": 26, "1 eV": 29, "1.25 eV": 27, "1.5 eV": 30, "2 eV": 23, "3 eV": 11, "5 eV": 5.0}, "colour_CIELAB": {"L*": 80, "a*": -2, "b*": 3, "C*": 4}, "sunlight_absorbed_by_an_opaque_piece_percent": 45, "daylight_through_a_10_nm_film_percent": 22, "width_of_hyperbolic_range_eV": 0.0, "absorption_of_a_small_sphere_in_water_um2_per_um3": {"400 to 700 nm": 17, "700 to 1350 nm": 3.8}, "mean_interband_ε2_from_800_to_2500_nm": 27}, "ground_state": {"method": "r²SCAN", "program": "dft", "energy_above_hull_meV_per_atom": 77, "magnetic_order": "none"}, "notes_on_the_results": {"notes": ["In this method it is a semimetal, whose few free carriers depend on how the Fermi level is smeared. Their plasma energy comes out about 0.9 eV (0.7 across c and 1.3 along c), which is too rough to count as a value, and the plasmon gets none either.", "Up to 8 eV, the mean ε₂ of the transitions between bands has a local peak of 31 at 1.6 eV. It is already over 1 at 0.3 eV, the lowest energy that is looked at, so no onset is given.", "At 633 nm, by axis, ε is −0.59 + 23i across c and 4.6 + 24i along c. Depending on the polarisation, it reflects 56% across c and 54% along c, a contrast of 3 points by the unrounded values.", "The absorption of a small sphere of it in water has no strong, clear peak between 0.5 and 5 eV, but rises to 97 μm² per μm³ by 5 eV. The sphere's plasmon needs ε₁ near −3.5 and a small ε₂.", "From 3.87 eV to 4.20 eV, ε₁ is negative for one polarisation and positive for another, and that is the widest of several such stretches. But to count as hyperbolic it has to be larger in size than ε₂ in both, and no such range is 0.05 eV wide. Within that stretch it comes nearest at 4.00 eV, where ε is 0.40 + 6.3i across c and −3.0 + 7.5i along c.", "The remaining notes are on the crystal's structure and ground state.", "The ground state's bands, in r²SCAN, touch or overlap only slightly, and that functional can close a real gap."]}, "run_times": {"this_property": ["r²SCAN single point with independent-particle optics (7 atoms, 288 k-points, 144-point k-mesh for the optics, 142 bands, k·p interpolation between the k-points): 94 s on 4 vCPUs (Intel Xeon)."]}}